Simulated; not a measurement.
{"formula": "Ca2ZrTiGe2O10", "space_group": "P-1", "property": "dielectric response", "method": {"name": "r²SCAN perturbation theory, at 0 K", "program": "dft", "known_error": "In our tests against measurements, in r²SCAN, electronic permittivities under 5, in transition metals' compounds, were typically 10% off (4 crystals), and static ones from 20 to 40 were 16% off (20, mostly measured at room temperature)."}, "notes": ["The indices and the reflectance, at normal incidence, hold well below the gap and above the vibrations, and the polarisability is by Clausius and Mossotti's relation. A single permittivity is a mean over directions, and the single index and the reflectance follow from the mean electronic permittivity. The principal indices are listed lowest first, and the birefringence is their spread.", "Tensors have x along a and y in the plane of a and b, and a Born tensor is that of the atom at its site's listed position, with a row for each direction of the field. An element's sites are numbered in the structure's order.", "The listed frequencies are harmonic, at Γ and transverse, with each degenerate set given once. Stability away from Γ wasn't calculated.", "The remaining notes are on the crystal's structure and ground state.", "In a wide-gap oxide of Ti, V, Nb, Ta, Mo or W, the gap in r²SCAN is typically 0 to 15% below the measured edge of absorption, by our tests."], "structure": {"cell": {"a": 5.479, "b": 5.728, "c": 7.316, "alpha": 104.93, "beta": 101.63, "gamma": 107.1}, "sites": [["Ca", "2i", 0.3356, 0.6772, 0.7063], ["Zr", "1a", 0, 0, 0], ["Ti", "1b", 0, 0, 0.5], ["Ge", "2i", 0.3248, 0.6865, 0.2538], ["O", "2i", 0.0921, 0.9405, 0.7389], ["O", "2i", 0.0769, 0.6773, 0.3764], ["O", "2i", 0.2855, 0.3766, 0.1091], ["O", "2i", 0.3187, 0.8858, 0.1101], ["O", "2i", 0.3821, 0.2315, 0.55]], "relaxed_in": "r²SCAN", "starting_structure": "a calculated one from the Materials Project"}, "values": {"static_permittivity": 21.0, "electronic_permittivity": 3.94, "ionic_permittivity": 17.1, "refractive_index": 1.99, "principal_refractive_indices": [1.927, 1.958, 2.067], "birefringence": 0.14, "reflectance_below_the_gap": 0.109, "electronic_polarisability_Å3_per_formula_unit": 23.9, "static_permittivity_tensor": [[17.6, 2.6, -1.8], [2.6, 17.4, -4.5], [-1.8, -4.5, 28.0]], "electronic_permittivity_tensor": [[3.83, -0.06, 0.04], [-0.06, 3.79, -0.18], [0.04, -0.18, 4.2]], "born_charges_e": [{"site": "Ca", "mean": 2.47, "tensor": [[2.64, -0.07, 0.14], [-0.1, 2.62, 0.04], [0.17, 0, 2.14]]}, {"site": "Zr", "mean": 5.92, "tensor": [[4.81, -0.04, -0.28], [0.42, 5.46, -0.79], [-0.39, 0.09, 7.48]]}, {"site": "Ti", "mean": 5.64, "tensor": [[5.42, 0.19, -0.39], [-0.03, 4.96, -1.08], [0.83, -0.75, 6.55]]}, {"site": "Ge", "mean": 3.52, "tensor": [[3.64, -0.25, 0.42], [-0.35, 3.53, 0.48], [-0.22, -0.11, 3.39]]}, {"site": "O1", "mean": -2.93, "tensor": [[-1.91, 0.16, 0.61], [0.1, -1.98, 1.43], [0.6, 1.36, -4.9]]}, {"site": "O2", "mean": -2.18, "tensor": [[-2.63, 0.4, 0.62], [0.25, -2.09, -0.33], [0.59, -0.33, -1.81]]}, {"site": "O3", "mean": -2.28, "tensor": [[-1.69, -0.05, -0.29], [-0.16, -3.14, -0.9], [-0.2, -0.93, -2.0]]}, {"site": "O4", "mean": -2.17, "tensor": [[-2.16, 0.45, -0.51], [0.66, -2.28, 0.57], [-0.61, 0.59, -2.07]]}, {"site": "O5", "mean": -2.21, "tensor": [[-2.99, -0.7, -0.65], [-0.58, -1.87, -0.36], [-0.56, -0.24, -1.77]]}], "infrared_active_frequencies_cm-1": [111, 128, 136, 167, 193, 194, 231, 247, 259, 271, 274, 298, 315, 348, 373, 413, 415, 442, 485, 540, 665, 726, 736, 814], "permittivity_that_each_adds": [1.12, 1.62, 0.11, 2.97, 1.63, 0.48, 0.54, 0.61, 1.41, 0.39, 1.85, 0.54, 0.31, 0.45, 0.93, 0.05, 0.07, 0.32, 0.75, 0.27, 0.27, 0.28, 0.12, 0.02], "other_optical_frequencies_cm-1": [110, 116, 145, 163, 201, 229, 256, 266, 299, 321, 348, 393, 427, 441, 471, 497, 687, 694, 758, 820, 873], "highest_polar_longitudinal_frequency_cm-1": 861}, "ground_state": {"method": "r²SCAN", "program": "dft", "energy_above_hull_meV_per_atom": 5, "magnetic_order": "none"}, "notes_on_the_results": {"notes": ["Of the 17.1 that the ions add to the mean permittivity, 2.97 comes from the vibration at 167 cm⁻¹ (kinetic energy 31% O, 24% Zr, 18% Ge and 18% Ti), 1.85 from that at 274 cm⁻¹ (46% O, 28% Ti and 15% Ca) and 1.63 from that at 193 cm⁻¹ (62% O and 27% Ca). The lowest vibration that adds 0.1 or more is at 111 cm⁻¹ (71% Ca and 15% O), and adds 1.12. The polar vibrations' mean frequency, weighted by what each adds and taken over inverse squares, is 193 cm⁻¹.", "The lowest optical vibration's kinetic energy is 48% O, 34% Ca and 18% Ge, and the highest one's 94% O.", "The structure's symmetry forbids piezoelectricity."]}, "run_times": {"this_property": ["r²SCAN DFPT Γ-point phonons, permittivity and Born charges with their ground state (16 atoms, 60 k-points, further k-points of its own for the field's response): 52 s on 16 vCPUs (AMD EPYC)."]}}